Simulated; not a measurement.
{"formula": "La8CoRh2Au", "space_group": "P2/m", "property": "relaxed structure and formation energy", "method": {"name": "r²SCAN", "program": "dft", "known_error": "On alloys and other crystals with few anions or none in our tests, it missed measured formation enthalpies by 0.05 eV per atom and volumes by 1.5% on average. Its competing phases and elements may have used any of our builds. Put on one zero, their energies agreed within 0.13 meV per atom in nine of ten, but about one magnetic run in fifty ended in another state."}, "notes": ["A learned potential took the relaxation's first steps, and DFT finished it. No distortion of lower symmetry was looked for, except any that an order of spins or orbitals brings, so the crystal may be unstable against one.", "The values with spin–orbit coupling rest on a further run, with no atom moved. All the others leave it out.", "The hull is built from a list of measured and predicted phases of these elements, in the same method. Most of those were relaxed by a learned potential and then loosely by DFT, which in a few left the potential's cell as it was.", "In our tests the cohesive energies of 22 transition metals missed by 0.4 eV per atom on average, and a compound carries its elements' errors in proportion.", "The states at the Fermi level are averaged over about 0.1 eV.", "A label such as La1 counts that element's sites, in the structure's order.", "The formation energy is relative to double hcp La, ferromagnetic fcc Co (lower in r²SCAN than its usual form), fcc Rh and fcc Au.", "Our list of phases has no other structure of this formula, so none was compared.", "r²SCAN puts the magnetic metals Cr, Fe and Co too low in energy beside many of their compounds, so one that has been made can seem unstable, most of all where that element is among its competing phases. In our tests, the formation energies of CoSb, Co₂P, Zr₂Co, HfCo₂, FeGe, FeSi and Cr₃Si lay about 0.1 to 0.2 eV per atom above measured ones, but those of Pt's alloys with Cr or Fe (CrPt₃, FePt, FePt₃ and Fe₃Pt) lay about as far below."], "structure": {"cell": {"a": 6.18, "b": 8.87, "c": 6.95, "beta": 93.14}, "sites": [["La", "2m", 0.3821, 0, 0.7407], ["La", "2n", 0.4042, 0.5, 0.7349], ["La", "4o", 0.1015, 0.2245, 0.2473], ["Co", "1a", 0, 0, 0], ["Rh", "2l", 0.5, 0.2509, 0.5], ["Au", "1b", 0, 0.5, 0]], "relaxed_in": "r²SCAN", "before_relaxation": {"source": "a calculated one from the Alexandria database", "space_group": "P2/m", "cell": {"a": 6.566, "b": 8.707, "c": 6.896, "beta": 92.22}, "sites": [["La", "2m", 0.3537, 0, 0.7373], ["La", "2n", 0.3733, 0.5, 0.7306], ["La", "4o", 0.1322, 0.2235, 0.2448], ["Co", "1a", 0, 0, 0], ["Rh", "2l", 0.5, 0.2501, 0.5], ["Au", "1b", 0, 0.5, 0]]}}, "values": {"formation_energy_eV_per_atom": -0.405, "energy_above_hull_meV_per_atom": 84, "cohesive_energy_eV_per_atom": 4.61, "band_gap_eV": 0.0, "states_at_fermi_level_per_eV_per_atom": 0.78, "unenhanced_sommerfeld_coefficient_mJ_per_K2_per_mol_of_atoms": 1.83, "density_g_per_cm3": 6.87, "volume_Å3_per_atom": 31.7, "magnetic_order": "none", "formation_energy_with_spin_orbit_eV_per_atom": -0.411, "band_gap_with_spin_orbit_eV": 0.0, "states_at_fermi_level_with_spin_orbit_per_eV_per_atom": 0.77, "dimensions_of_bonding": 3, "is_polar": false, "nearest_neighbours_Å": {"La–Co": 2.68, "La–Rh": 2.83, "La–Au": 3.03}, "neighbours": {"La1": "2 Rh at 2.90 Å, 1 Co at 3.05 Å and 6 La at 3.60 to 3.81 Å", "La2": "2 Rh at 2.83 Å (103° apart), 1 Au at 3.18 Å and 6 La at 3.53 to 3.97 Å", "La3": "1 Co at 2.68 Å, 1 Rh at 2.95 Å, 1 Au at 3.03 Å and 7 La at 3.59 to 3.98 Å", "Co": "6 La (4 at 2.68 and 2 at 3.05 Å) [octahedron, uneven bonds, angles 77 to 103°]", "Rh": "6 La (2 at 2.83, 2 at 2.90 and 2 at 2.95 Å) [octahedron, angles 77 to 102°]", "Au": "6 La (4 at 3.03 and 2 at 3.18 Å)"}, "lowest_mixture_of_other_formulas": [{"formula": "La7Rh3", "space_group": "P6_3mc", "share_of_atoms": 0.417, "formation_energy_eV_per_atom": -0.572, "structure_is_from": "the Materials Project"}, {"formula": "La5RhAu2", "space_group": "Pnma", "share_of_atoms": 0.333, "formation_energy_eV_per_atom": -0.709, "structure_is_by_analogy": true}, {"formula": "La4Co", "space_group": "I4_1/amd", "share_of_atoms": 0.139, "formation_energy_eV_per_atom": -0.05, "structure_is_from": "Alexandria"}, {"formula": "LaCo", "space_group": "P6_3/mmc", "share_of_atoms": 0.111, "formation_energy_eV_per_atom": -0.07, "structure_is_from": "our own calculations"}], "energy_above_that_mixture_meV_per_atom": 84}, "notes_on_the_results": {"notes": ["No lower state came from starting with parallel or opposed spins."]}, "run_times": {"relaxation_and_ground_state": ["The learned potential PET-OMat, first guess at the structure, which DFT may not use (12 atoms): 10 s on 4 vCPUs (AMD EPYC).", "r²SCAN single point, 2 runs (12 atoms): 55 s (90 k-points, light settings) and 77 s (24 k-points, spin-polarised) on 4 vCPUs (Intel Xeon).", "r²SCAN single point, 12 runs (12 atoms): from 15 s to 49 s (both of those: 90 k-points, spin-polarised, light settings) on 16 vCPUs, summing to 5.3 min.", "r²SCAN relaxation (12 atoms, 96 k-points, 9 steps): 20 s on 16 vCPUs (AMD EPYC).", "r²SCAN single point with band energies (12 atoms, 120 k-points, bands at 204 k-points): 49 s on 16 vCPUs (Intel Xeon).", "r²SCAN single point with density of states (12 atoms, 60 k-points, 480-point k-mesh for the density of states): 37 s on 16 vCPUs (Intel Xeon).", "r²SCAN+SOC single point with density of states (12 atoms, 60 k-points, 480-point k-mesh for the density of states): 4.7 min on 16 vCPUs (Intel Xeon).", "Together these used 3.3 vCPU-hours."]}}